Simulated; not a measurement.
{"formula": "Nb7Ni6", "space_group": "R-3m", "property": "a calculation that gave no result", "of": {"calculation": "the phonons' Boltzmann equation", "settings": {"functional": "r2SCAN", "temperature": 300, "grain": 100}}, "method": {"name": "the phonons' Boltzmann equation, for the crystal as relaxed in r²SCAN", "program": "dft"}, "caution": "The crystal's structure or ground state is in some doubt; see the notes after the results.", "structure": {"cell": {"a": 4.902, "c": 26.841}, "sites": [["Nb", "3a", 0, 0, 0], ["Nb", "6c", 0, 0, 0.1641], ["Nb", "6c", 0, 0, 0.347], ["Nb", "6c", 0, 0, 0.4514], ["Ni", "18h", 0.1635, 0.8365, 0.7448]], "relaxed_in": "r²SCAN", "starting_structure": "a calculated one from the Materials Project"}, "ground_state": {"method": "r²SCAN", "program": "dft", "energy_above_hull_meV_per_atom": 0, "magnetic_order": "ferromagnetic", "kind_of_order_is_decided_in_this_method": false}, "notes_on_the_results": {"notes": ["The conductivity isn't settled, since in 2 of the first 2 pairs of displaced supercells the electrons settled with other magnetic moments than the crystal's at rest. The supercells have other k-points and another smearing than the ground state, which can change a metal's moments too.", "The remaining notes are on the crystal's structure and ground state.", "The magnetic order is undecided, since the lowest states are too close to rank with confidence. DFT often gives a metal weak moments that the real one lacks, so this one's may not be real."]}, "run_times": {"this_calculation": ["Drawing of randomly displaced supercells: 1 s on 4 vCPUs (AMD EPYC).", "r²SCAN single point, 4 runs (spin-polarised): from 79 s (39 atoms, 3×3×3 k-mesh) to 3.1 min (65 atoms, 18 k-points) on 16 vCPUs (AMD EPYC), summing to 8.8 min.", "Together these used 2.3 vCPU-hours."]}}